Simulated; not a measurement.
{"formula": "C13H28N2O13", "space_group": "P1", "property": "refractive index and optical absorption", "method": {"name": "r²SCAN+rVV10 by independent particles, moved to HSE06's gap, without excitons, local fields, phonons or spin–orbit coupling", "program": "dft", "known_error": "In our tests on three crystals of molecules or rare-gas atoms the refractive index was 6 to 9% too high, partly because their relaxed cells are denser than the measured ones."}, "notes": ["The onsets rest on HSE06's gap, which is too narrow in such crystals, and leave out excitons, which lower a real edge and so take back much of that error, or reverse it. In our two tests, that gap lay 0.3 and 0.4 eV above the measured edge of absorption.", "Coordinates of k are in the reciprocal axes of the conventional cell.", "The remaining notes are on the crystal's structure and ground state.", "In a crystal of molecules, the gap in r²SCAN+rVV10 was typically 35 to 45% narrower than by G₀W₀ in our tests."], "structure": {"cell": {"a": 4.646, "b": 7.429, "c": 12.923, "alpha": 87.67, "beta": 86.57, "gamma": 77.29}, "sites": [["C", "1a", 0, 0, 0], ["C", "1a", 0.0086, 0.8509, 0.3968], ["C", "1a", 0.0381, 0.6022, 0.5373], ["C", "1a", 0.1437, 0.7053, 0.2337], ["C", "1a", 0.1647, 0.8408, 0.0645], ["C", "1a", 0.182, 0.5116, 0.1917], ["C", "1a", 0.1971, 0.6559, 0.0134], ["C", "1a", 0.3518, 0.5046, 0.0866], ["C", "1a", 0.5409, 0.2239, 0.7267], ["C", "1a", 0.7207, 0.0969, 0.5582], ["C", "1a", 0.8332, 0.1774, 0.4568], ["C", "1a", 0.8533, 0.0481, 0.3672], ["C", "1a", 0.8791, 0.7914, 0.5004], ["H", "1a", -0.0261, 0.068, 0.2189], ["H", "1a", 0.0578, 0.1965, 0.4683], ["H", "1a", 0.0386, 0.5049, 0.4763], ["H", "1a", 0.0703, 0.6879, 0.771], ["H", "1a", 0.1292, 0.0149, 0.9275], ["H", "1a", 0.2202, 0.2838, 0.2752], ["H", "1a", 0.2113, 0.2814, 0.0472], ["H", "1a", 0.2461, 0.8438, 0.4021], ["H", "1a", 0.3391, 0.9214, 0.724], ["H", "1a", 0.3349, 0.6553, 0.9412], ["H", "1a", 0.3619, 0.7341, 0.2473], ["H", "1a", 0.3716, 0.7365, 0.6639], ["H", "1a", 0.3854, 0.8625, 0.0797], ["H", "1a", 0.4666, 0.5054, 0.5244], ["H", "1a", 0.4758, 0.3237, 0.8727], ["H", "1a", 0.4891, 0.0878, 0.5529], ["H", "1a", 0.5722, 0.5278, 0.0976], ["H", "1a", 0.5702, 0.3606, 0.3659], ["H", "1a", 0.6283, 0.0449, 0.346], ["H", "1a", 0.6465, 0.7878, 0.4918], ["H", "1a", 0.7284, 0.6938, 0.7689], ["H", "1a", 0.7386, 0.2256, 0.054], ["H", "1a", 0.7887, 0.3673, 0.8043], ["H", "1a", 0.7888, 0.9717, 0.9804], ["H", "1a", 0.9045, 0.6215, 0.9179], ["H", "1a", 0.9467, 0.2221, 0.6577], ["H", "1a", 0.9199, 0.5611, 0.6069], ["H", "1a", 0.9611, 0.4859, 0.1835], ["O", "1a", -0.0036, 0.8381, 0.161], ["O", "1a", 0.0027, 0.125, 0.2834], ["O", "1a", 0.3086, 0.1654, 0.7263], ["O", "1a", 0.3316, 0.6062, 0.5607], ["O", "1a", 0.3367, 0.3784, 0.2622], ["O", "1a", 0.3784, 0.7867, 0.7328], ["O", "1a", 0.3952, 0.3295, 0.0404], ["O", "1a", 0.6482, 0.3516, 0.4354], ["O", "1a", 0.8991, 0.9182, 0.5779], ["O", "1a", 0.9172, 0.6203, 0.7932], ["O", "1a", 0.9179, 0.6225, 0.9943], ["O", "1a", 0.9497, 0.1643, 0.0578], ["O", "1a", 0.967, 0.7197, 0.3245], ["N", "1a", 0.614, 0.3057, 0.8088], ["N", "1a", 0.7385, 0.2105, 0.6425]], "relaxed_in": "r²SCAN+rVV10", "starting_structure": "a measured one from the Crystallography Open Database"}, "values": {"refractive_index_at_long_wavelengths": 1.58, "electronic_permittivity": 2.49, "refractive_index_at_589_nm": 1.59, "refractive_index_at_589_nm_by_polarisation": {"at 38° from b": 1.56, "at 39° from a": 1.59, "at 47° from c": 1.61}, "birefringence_at_long_wavelengths": 0.053, "birefringence_at_589_nm": 0.055, "abbe_number": 72, "onset_of_direct_absorption_at_1_per_μm_eV": 7.35, "onset_above_band_gap_eV": 0.38, "onset_of_direct_absorption_at_10_per_μm_eV": 7.53, "direct_absorption_at_589_nm_per_μm": 0, "efficiency_of_an_ideal_solar_cell_0.5_μm_thick_by_direct_absorption_percent": 0.0}, "ground_state": {"method": "r²SCAN+rVV10", "program": "dft", "energy_above_hull_meV_per_atom": 182, "magnetic_order": "none"}, "notes_on_the_results": {"notes": ["Every transition is moved up by 1.28 eV, which makes the least direct gap 7.14 eV, as in HSE06. The band gap in HSE06 is 6.97 eV, and without phonons nothing is absorbed between the two.", "The transition across r²SCAN+rVV10's least direct gap, at the zone-boundary point k = (0, 0.5, 0.5), is weak: its Kane energy 2|p|²/m is 0.01 eV, as a mean over polarisations. No transition at that point up to 3.0 eV higher has a mean Kane energy of 1 eV.", "Some polarisation reaches 1 per μm at 7.26 eV, and at 7.51 eV all of them do, a spread of 0.25 eV. The first polarisation lies at 36° from b and the last at 40° from b, 71° apart.", "Up to 14 eV, the mean ε₂, smoothed by 0.1 eV, has a peak of 1.2 at 8.0 eV."]}, "run_times": {"this_property": ["HSE06 single point with band energies (56 atoms, 16 k-points, bands at 5 k-points): 50 s on 16 vCPUs (AMD EPYC).", "r²SCAN+rVV10 single point with independent-particle optics (56 atoms, 48 k-points, 24-point k-mesh for the optics, 208 bands, k·p interpolation between the k-points): 57 s on 16 vCPUs (AMD EPYC).", "r²SCAN+rVV10 single point with independent-particle optics (56 atoms, 48 k-points, 1 k-point for the optics, 89 empty bands): 37 s on 16 vCPUs (AMD EPYC).", "Together these used 38 vCPU-minutes."]}}